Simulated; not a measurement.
{"formula": "Sc11Nb3O24", "space_group": "P1", "property": "point defect", "of": {"defect": "Cl on O's site", "site": ["O", "1a", 0.4749, 0.1511, 0.0073]}, "method": {"name": "HSE06 supercell at one k-point, with the atoms held where r²SCAN left them after a search in PBEsol, and corrected for its size", "program": "VASP 6.6.1, with our DFT code for the band gap and the permittivities, and pydefect 0.10.1 for the correction"}, "notes": ["Only the nearest neighbours are listed, so longer bonds may be left out.", "In such a compound of Nb, HSE06's gap may be too wide as well as too narrow, and the levels' depths err with it.", "The remaining notes are on the crystal's structure and ground state.", "In a wide-gap oxide of Ti, V, Nb, Ta, Mo or W, the gap in r²SCAN is typically 0 to 15% below the measured edge of absorption, by our tests."], "caution": "Some of these results are doubtful; see the notes after them.", "structure": {"cell": {"a": 7.866, "b": 7.887, "c": 7.921, "alpha": 71.33, "beta": 72.25, "gamma": 72.31}, "sites": [["Sc", "1a", 0, 0, 0], ["Sc", "1a", 0.02, 0.7955, 0.6767], ["Sc", "1a", 0.1776, 0.3567, 0.8835], ["Sc", "1a", 0.2123, 0.1602, 0.5556], ["Sc", "1a", 0.3159, 0.971, 0.2177], ["Sc", "1a", 0.4994, 0.4954, 0.4864], ["Sc", "1a", 0.5347, 0.2833, 0.176], ["Sc", "1a", 0.6789, 0.8613, 0.3817], ["Sc", "1a", 0.7099, 0.6495, 0.0634], ["Sc", "1a", 0.8231, 0.4649, 0.7112], ["Sc", "1a", 0.8914, 0.1789, 0.3511], ["Nb", "1a", 0.0995, 0.5815, 0.2858], ["Nb", "1a", 0.3928, 0.6759, 0.8419], ["Nb", "1a", 0.6062, 0.0791, 0.7762], ["O", "1a", 0.0194, 0.2416, 0.7842], ["O", "1a", 0.0208, 0.3498, 0.4033], ["O", "1a", 0.0982, 0.1642, 0.1095], ["O", "1a", 0.1123, 0.9897, 0.4583], ["O", "1a", 0.1904, 0.8041, 0.1544], ["O", "1a", 0.2032, 0.8935, 0.7818], ["O", "1a", 0.2502, 0.5063, 0.0333], ["O", "1a", 0.2794, 0.5882, 0.6887], ["O", "1a", 0.3298, 0.4332, 0.3643], ["O", "1a", 0.3787, 0.2137, 0.6912], ["O", "1a", 0.4371, 0.0641, 0.3713], ["O", "1a", 0.4749, 0.1511, 0.0073], ["O", "1a", 0.52, 0.7443, 0.285], ["O", "1a", 0.5157, 0.8382, 0.8952], ["O", "1a", 0.588, 0.6626, 0.6169], ["O", "1a", 0.6056, 0.4887, 0.9466], ["O", "1a", 0.6918, 0.3027, 0.6441], ["O", "1a", 0.6911, 0.4024, 0.2686], ["O", "1a", 0.742, 0.9841, 0.5552], ["O", "1a", 0.7774, 0.0793, 0.1919], ["O", "1a", 0.8303, 0.9384, 0.8685], ["O", "1a", 0.8809, 0.7072, 0.1903], ["O", "1a", 0.9333, 0.5636, 0.8676], ["O", "1a", 0.9698, 0.6586, 0.5079]], "relaxed_in": "r²SCAN", "starting_structure": "a calculated one from the Materials Project"}, "values": {"host_band_gap_eV": 4.8, "stable_charges": null, "transition_levels": [{"charges": "+1/0", "above_valence_band_eV": null, "below_conduction_band_eV": null}]}, "ground_state": {"method": "r²SCAN", "program": "our DFT code", "energy_above_hull_meV_per_atom": 8, "magnetic_order": "none"}, "notes_on_the_results": {"notes": ["Charges from +1 to −1 were calculated, in a supercell of 114 atoms whose images lie 9.3 Å apart. There, at one mean-value k-point, away from Γ, VASP relaxed twelve defect structures with PBEsol, and then, with r²SCAN, the best at each charge that the defect held. A relaxation stops, often at its first step in the second functional, once it is predicted to gain under 4 meV more in the first or 8 meV in the second, and that gain is counted. One that runs out of steps may have up to 50 meV left. The size correction (after Kumagai and Oba) uses a static permittivity of 25 to 35 by axis. Of three sites it is on the one that is lowest at a charge of +1, by 0.27 and 0.57 eV in PBEsol. Its other charges were started only there, and on another site its levels may differ. Of the 24 sites that O has, only three were calculated.", "VASP then ran HSE06 on two of the defect's structures and on the perfect cell, with the atoms held. Those are the states that were stable in r²SCAN or might become so, and the hybrid hasn't tested any other charge. The valence-band top is the perfect cell's highest level, moved by r²SCAN's step from its k-point to the true top, and the gap of 4.8 eV is HSE06's by our DFT code.", "The study in r²SCAN has these doubts. An electron traps itself beside it by 0.77 eV, and in the perfect crystal by 0.76 eV, so the defect hardly binds it, and the energy and levels at a charge of 0 aren't counted. The hybrid ran only on its structures, so a level beside a charge of 0 isn't settled here either.", "As the Fermi level rises through the gap, the defect's charge seems to go from +1 to 0. (+1/0) isn't settled, and came out 4.01 eV above the valence-band top and 0.79 eV below the conduction-band bottom. No negative state was found to be stable in the gap (but no starting structure put a second electron into the first one's distortion).", "Counting from the valence-band top, the study from r²SCAN's energies, in the same gap, has (+1/0) at 4.03 eV. That study's energy at a charge of 0 isn't plain r²SCAN's, whose self-interaction tends to spread a carrier. The trapped electron's energy is taken from its orbital, as calculated in the same structure without that carrier. Not all of that study's levels are settled.", "At a charge of +1, it has 3 Sc at 2.40 to 2.70 Å, 1 Nb at 2.44 Å and 5 O at 2.74 to 2.84 Å, where O had 1 Nb at 1.97 Å, 3 Sc at 2.16 to 2.67 Å and 5 O at 2.68 to 2.99 Å. At a charge of 0, with one unpaired electron and 83% of the atoms' spin on one Nb, it has 3 Sc at 2.41 to 2.71 Å, 1 Nb at 2.41 Å and 5 O at 2.74 to 2.85 Å, where O had 1 Nb at 1.97 Å, 3 Sc at 2.16 to 2.67 Å and 5 O at 2.68 to 2.99 Å.", "With self-interaction taken out, the study in r²SCAN traps an electron 0.77 eV from the conduction-band bottom, at a charge of 0. Methods can differ by half an eV or more on such a carrier, even on one structure.", "At a charge of −1 the extra electrons spread widely from each of the search's usual starting structures that settled in PBEsol, whose conduction band lies too low. A DX centre isn't ruled out."], "on_the_method": {"known_error": "Twenty donors' levels were 0.13 eV from measured ones on average, but the eight deeper than 0.1 eV were 0.3 off and the worst 1.2."}}, "run_times": {"this_property": ["Our DFT code, r²SCAN single point (38 atoms, 3×3×3 k-mesh): 71 s on 4 vCPUs (AMD EPYC).", "Our DFT code, HSE06 single point with band energies (38 atoms, 12 k-points, bands at 3 k-points): 5.1 min on 16 vCPUs (Intel Xeon).", "Our DFT code, r²SCAN single point with band energies (38 atoms, 60 k-points, bands at 4 k-points): 29 s on 16 vCPUs (AMD EPYC).", "Our DFT code, r²SCAN DFPT Γ-point phonons, permittivity and Born charges with their ground state (38 atoms, 3×3×3 k-mesh, further k-points of its own for the field's response): 4.9 min on 16 vCPUs (AMD EPYC).", "pydefect, finite-size charge corrections, 16 runs: 2 to 7 s each on 4 vCPUs, summing to 59 s.", "Its runs, timed or not, include those on the perfect crystal, and the semilocal search for the defect's structures."]}}